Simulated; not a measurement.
{"formula": "YSc2N3", "space_group": "P-3m1", "property": "point defect", "of": {"defect": "Sc vacancy"}, "method": {"name": "HSE06 supercell at one k-point, with the atoms held where r²SCAN left them after a search in PBEsol, and corrected for its size", "program": "VASP 6.6.1, with our DFT code for the band gap and the permittivities, and pydefect 0.10.1 for the correction"}, "notes": ["At a charge of −1 or above, the vacancy's holes can bond the anions around it in many ways. So further starting structures brought those anions together, or moved one towards the empty site. The most promising new structures, if any, were also relaxed in r²SCAN, and count where it finds them clearly lower. A still lower one isn't ruled out.", "Only the nearest neighbours are listed, so longer bonds may be left out."], "caution": "Some of these results are doubtful; see the notes after them.", "values": {"host_band_gap_eV": 0.91}, "structure": {"cell": {"a": 3.278, "c": 8.029}, "sites": [["Y", "1a", 0, 0, 0], ["Sc", "2d", "1/3", "2/3", 0.3404], ["N", "1b", 0, 0, 0.5], ["N", "2d", "1/3", "2/3", 0.8198]], "relaxed_in": "r²SCAN", "starting_structure": "a calculated one from the Open Quantum Materials Database"}, "ground_state": {"method": "r²SCAN", "program": "our DFT code", "energy_above_hull_meV_per_atom": 54, "magnetic_order": "none"}, "notes_on_the_results": {"notes": ["Charges from +3 to −3 were calculated, in a supercell of 54 atoms whose images lie 9.8 Å apart. There, at one mean-value k-point, away from Γ, VASP relaxed 32 defect structures with PBEsol, and then, with r²SCAN, the best at each charge that the defect held. A relaxation stops, often at its first step in the second functional, once it is predicted to gain under 4 meV more in the first or 8 meV in the second, and that gain is counted. One that runs out of steps may have up to 50 meV left. The size correction (after Kumagai and Oba) uses a static permittivity of 59.", "VASP then ran HSE06 on seven of the defect's structures and on the perfect cell, with the atoms held. Those are the states that were stable in r²SCAN or might become so, and the hybrid hasn't tested any other charge. The valence-band top is the perfect cell's highest level, moved by r²SCAN's step from its k-point to the true top, and the gap of 0.9 eV is HSE06's by our DFT code.", "As the Fermi level rises through the gap, the defect's charge seems to go from +3 to −3. (+3/−3) isn't settled: at a charge of 0, a further hole may well be held like the one before it, but this method can't show by how much. The charge of +3 may not be stable at all, since the state at a charge of −1 may lie lower.", "Counting from the valence-band top, the study from r²SCAN's energies, in the same gap, has (+3/−3) at 0.24 eV.", "At a charge of −3, its 6 nearest N (at first 2.29 Å away) move about 0.15 Å outwards. At a charge of +3, one N atom nearby moves 1.9 Å, and then has 2 N at 1.34 Å.", "At a charge of +3, HSE06 leaves a force of 1.2 eV/Å, net of any in the perfect cell, on an atom, so that state might gain up to some tenths of an eV by relaxing.", "These further numbers aren't settled. By HSE06's own states, at +3, +2, +1, 0, −1, −2 and −3, (−1/−2) lies 1.40 eV inside the valence band, (+3/−3) lies 0.37 eV above the valence-band top and (0/−1) lies 0.32 eV inside the conduction band. The energy of so spread a hole depends on the cell. At its one k-point, the perfect crystal's highest filled level lies 0.44 eV below the valence-band top, and the hole gains up to 0.19 eV by exchange with itself.", "The study in r²SCAN has these doubts, which the hybrid hasn't tested. With the Fermi level at the conduction-band bottom, Y on Sc's site and a distant vacancy of Y together cost 1.0 eV less, so there this vacancy may turn into such a pair.", "The remaining notes are on the crystal's structure and ground state.", "In r²SCAN, a gap as narrow as this crystal's is often half the real one, or less."], "on_the_method": {"known_error": "This sort of defect wasn't checked systematically, but donors' levels deeper than 0.1 eV were 0.3 eV from measured ones on average, and anion vacancies' 0.5 eV."}}, "run_times": {"this_property": ["Our DFT code, r²SCAN single point (6 atoms, 144 k-points): 7 s on 4 vCPUs (Intel Xeon Platinum 8488C).", "Our DFT code, HSE06 single point with band energies (6 atoms, 243 k-points, bands at 1 k-point): 19 s on 16 vCPUs (AMD EPYC).", "Our DFT code, r²SCAN single point with band energies (6 atoms, 243 k-points, bands at 4 k-points): 4 s on 4 vCPUs (Intel Xeon 6975P-C).", "Our DFT code, r²SCAN DFPT Γ-point phonons, permittivity and Born charges with their ground state (6 atoms, 400 k-points, 1,176-point k-mesh for the density and further k-points of its own for the field's response): 26 s on 16 vCPUs (AMD EPYC).", "pydefect, finite-size charge corrections, 45 runs: 2 to 4 s each on 4 vCPUs, summing to 1.9 min.", "Its runs, timed or not, include those on the perfect crystal, and the semilocal search for the defect's structures."]}}